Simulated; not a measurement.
{"formula": "Cu2ZnGeSe2S2", "space_group": "Pmn2_1", "property": "band gap under pressure", "method": {"name": "r²SCAN, from cells of slightly less and more volume with the shape and atoms relaxed, at 0 K", "program": "dft", "known_error": "In our tests of r²SCAN on nine mostly stiff crystals without moments, the gap's dE/d ln V was on average 1.0 eV from the measured one and its dE/dP 7 meV per GPa, though a soft crystal's error per GPa can be many times that."}, "notes": ["The remaining notes are on the crystal's structure and ground state.", "r²SCAN puts Cu's and Ag's filled d levels too high, so such a compound's gap is typically 0.6 to 1.1 eV too narrow, and can close."], "caution": "The crystal's structure or ground state is in some doubt; see the notes after the results.", "values": {"gap_slope_with_pressure_meV_per_GPa": 52.5, "gap_slope_with_log_volume_eV": -3.86, "least_direct_gap_slope_with_log_volume_eV": -3.86, "hydrostatic_bulk_modulus_GPa": 73.6}, "structure": {"cell": {"a": 7.672, "b": 6.646, "c": 6.309}, "sites": [["Cu", "4b", 0.249, 0.1895, 0], ["Zn", "2a", 0, 0.3541, 0.485], ["Ge", "2a", 0, 0.6616, 0.9889], ["Se", "4b", 0.2479, 0.8385, 0.1195], ["S", "2a", 0, 0.3431, 0.1126], ["S", "2a", 0, 0.6768, 0.6288]], "relaxed_in": "r²SCAN", "starting_structure": "a calculated one from the Materials Project"}, "ground_state": {"method": "r²SCAN", "program": "dft", "energy_above_hull_meV_per_atom": 7, "band_gap_eV": 0.62, "magnetic_order": "none"}, "notes_on_the_results": {"notes": ["With 2% less and more volume (steps of 0.02 in ln V), and the shape and atoms relaxed, the pressure changes by +1.54 and −1.40 GPa, which is a bulk modulus of 73.6 GPa. Each 1% of volume changes a by 0.34%, b by 0.37% and c by 0.29%.", "The r²SCAN gap changes by +78 meV when squeezed and by −77 meV when stretched, so dE/d ln V is −3.86 eV and dE/dP is 52.5 meV per GPa.", "The gap stays direct, so the least direct gap has nearly the same slope.", "The remaining notes are on the crystal's structure and ground state.", "Learned potentials relaxed some other structures of this formula and put them higher, and DFT didn't calculate them, so one may still be lower."]}, "run_times": {"this_property": ["r²SCAN relaxation in a fixed cell, 6 runs (16 atoms, 120 k-points): from 13 s (1 step) to 54 s (5 steps) on 16 vCPUs (AMD EPYC), summing to 3.2 min.", "r²SCAN single point with band energies, 3 runs (16 atoms, 72 k-points, bands at 47 k-points): 13 to 18 s each on 16 vCPUs (AMD EPYC), summing to 48 s.", "Together these used 64 vCPU-minutes."]}}